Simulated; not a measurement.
{"formula": "Pb4TeSe3", "space_group": "Cmmm", "property": "effective masses", "method": {"name": "r²SCAN+rVV10 without spin–orbit coupling or phonons, as the bare bands' conductivity masses, averaged over each edge's carriers at 300 K", "program": "The DFT code and BoltzTraP2 26.3.1", "known_error": "In our tests on two lead chalcogenides, of whose gaps spin–orbit coupling takes much, masses without it were about four times the measured ones or more."}, "notes": ["A carrier's mass is the harmonic mean over directions.", "The distance to the next band is the least at one k-point, among the states within 0.1 eV of the edge.", "Coordinates of k are in the reciprocal axes of the conventional cell.", "The remaining notes are on the crystal's structure and ground state.", "Without spin–orbit coupling, the gap in r²SCAN+rVV10 of a compound of Pb, Bi or Po can be far wider than the real one, as it is in PbTe and Bi₂Te₃.", "With spin–orbit coupling a gap in r²SCAN+rVV10 is usually too narrow, so it needn't be nearer the real one than the gap without."], "caution": "Some of these results are doubtful; see the notes after them.", "values": {"electron_mass_mₑ": 0.17, "electron_masses_by_direction_mₑ": {"along b": 0.15, "along a": 0.17, "along c": 0.18}, "electron_density_of_states_mass_mₑ": 0.21, "effective_density_of_conduction_states_at_300_K_per_cm3": 2.5e+18, "conduction_bottom_at": "zone-boundary point k = (0, 1, 0.5)", "distance_to_the_next_conduction_band_eV": 0.4, "hole_mass_mₑ": 0.15, "hole_masses_by_direction_mₑ": {"along c": 0.13, "along a": 0.14, "along b": 0.2}, "hole_density_of_states_mass_mₑ": 0.22, "effective_density_of_valence_states_at_300_K_per_cm3": 2.6e+18, "valence_top_at": "Γ", "distance_to_the_next_valence_band_eV": 0.03}, "structure": {"cell": {"a": 8.807, "b": 12.462, "c": 4.407}, "sites": [["Pb", "4g", 0.2392, 0, 0], ["Pb", "4j", 0, 0.2448, 0.5], ["Te", "2c", 0.5, 0, 0.5], ["Se", "2d", 0, 0, 0.5], ["Se", "4e", 0.25, 0.25, 0]], "relaxed_in": "r²SCAN+rVV10", "starting_structure": "a calculated one from the Alexandria database"}, "ground_state": {"method": "r²SCAN+rVV10", "program": "dft", "energy_above_hull_meV_per_atom": 14, "magnetic_order": "none"}, "notes_on_the_results": {"notes": ["Spin–orbit coupling, which is left out, takes much of HSE06's gap, so the real masses may be far from these, and even several times lighter.", "The valence band comes within 0.02 eV of its top at the zone-boundary point k = (0, 1, 0.5) too.", "With spin–orbit coupling HSE06 leaves little or no gap, so the real crystal may be a semimetal without these band edges."]}, "run_times": {"this_property": ["r²SCAN+rVV10 single point with band energies (8 atoms, 96 k-points, bands at 48 k-points): 12 s on 4 vCPUs (AMD EPYC).", "r²SCAN+rVV10 single point with band energies, 5 runs (8 atoms, 96 k-points): from 7 s (bands at 248 k-points) to 11 s (bands at 256 k-points) on 16 vCPUs, summing to 41 s.", "BoltzTraP2, band interpolation and Boltzmann transport (8 atoms, 4 bands, 728 irreducible k-points): 27 s on 4 vCPUs (AMD EPYC).", "Together these used 14 vCPU-minutes."]}}